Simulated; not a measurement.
{"formula": "Sc5Rh6Al", "space_group": "Immm", "property": "relaxed structure and formation energy", "method": {"name": "r²SCAN", "program": "dft", "known_error": "On alloys and other crystals with few anions or none in our tests, it missed measured formation enthalpies by 0.05 eV per atom and volumes by 1.5% on average. Its competing phases and elements may have used any of our builds. Put on one zero, their energies agreed within 0.13 meV per atom in nine of ten, but about one magnetic run in fifty ended in another state."}, "notes": ["A learned potential took the relaxation's first steps, and DFT finished it. No distortion of lower symmetry was looked for, except any that an order of spins or orbitals brings, so the crystal may be unstable against one.", "The hull is built from a list of measured and predicted phases of these elements, in the same method. Most of those were relaxed by a learned potential and then loosely by DFT, which in a few left the potential's cell as it was.", "In our tests the cohesive energies of 22 transition metals missed by 0.4 eV per atom on average, and a compound carries its elements' errors in proportion.", "The states at the Fermi level are averaged over about 0.1 eV.", "A label such as Sc1 counts that element's sites, in the structure's order.", "The formation energy is relative to hcp Sc (ferromagnetic in r²SCAN, unlike the real metal; the moments lower that metal by about 40 meV per Sc atom), fcc Rh and fcc Al.", "Our list of phases has no other structure of this formula, so none was compared."], "values": {"formation_energy_eV_per_atom": -1.086, "energy_above_hull_meV_per_atom": 18, "cohesive_energy_eV_per_atom": 5.78, "band_gap_eV": 0.0, "states_at_fermi_level_per_eV_per_atom": 0.21, "unenhanced_sommerfeld_coefficient_mJ_per_K2_per_mol_of_atoms": 0.5, "density_g_per_cm3": 7.54, "volume_Å3_per_atom": 15.94, "magnetic_order": "none", "dimensions_of_bonding": 3, "is_polar": false, "nearest_neighbours_Å": {"Sc–Rh": 2.67, "Rh–Al": 2.71}, "neighbours": {"Sc1": "8 Rh (4 at 2.73 and 4 at 2.76 Å), 4 Sc at 3.18 Å and 2 Al at 3.18 Å", "Sc2": "8 Rh (2 at 2.67, 4 at 2.74 and 2 at 2.84 Å), 2 Al at 3.11 Å and 4 Sc (2 at 3.18 and 2 at 3.20 Å)", "Sc3": "8 Rh (2 at 2.74, 4 at 2.76 and 2 at 2.78 Å) and 6 Sc (4 at 3.18 and 2 at 3.20 Å)", "Rh1": "6 Sc (2 at 2.67, 2 at 2.76 and 2 at 2.78 Å), 2 Al at 2.73 Å and 6 Rh (5 at 3.14 and 1 at 3.22 Å)", "Rh2": "1 Al at 2.71 Å, 7 Sc at 2.73 to 2.84 Å and 6 Rh at 3.14 to 3.22 Å", "Al": "8 Rh (4 at 2.71 and 4 at 2.73 Å) and 6 Sc (4 at 3.11 and 2 at 3.18 Å)"}, "lowest_mixture_of_other_formulas": [{"formula": "ScRh", "space_group": "Pm-3m", "share_of_atoms": 0.667, "formation_energy_eV_per_atom": -1.075, "structure_is_from": "the Materials Project"}, {"formula": "ScRh2Al", "space_group": "Fm-3m", "share_of_atoms": 0.333, "formation_energy_eV_per_atom": -1.161, "structure_is_from": "the Materials Project"}], "energy_above_that_mixture_meV_per_atom": 18}, "structure": {"cell": {"a": 4.478, "b": 6.362, "c": 13.429}, "sites": [["Sc", "2a", 0, 0, 0], ["Sc", "4i", 0, 0, 0.339], ["Sc", "4j", 0.5, 0, 0.1683], ["Rh", "4h", 0, 0.2467, 0.5], ["Rh", "8l", 0, 0.2528, 0.1643], ["Al", "2d", 0.5, 0, 0.5]], "relaxed_in": "r²SCAN", "before_relaxation": {"source": "a calculated one from the Alexandria database", "space_group": "Immm", "cell": {"a": 4.511, "b": 6.399, "c": 13.502}, "sites": [["Sc", "2a", 0, 0, 0], ["Sc", "4i", 0, 0, 0.3386], ["Sc", "4j", 0.5, 0, 0.168], ["Rh", "4h", 0, 0.2465, 0.5], ["Rh", "8l", 0, 0.253, 0.1643], ["Al", "2d", 0.5, 0, 0.5]]}}, "notes_on_the_results": {"notes": ["The relaxed crystal is itself among the listed phases, one from Alexandria.", "No lower state came from starting with parallel spins."]}, "run_times": {"relaxation_and_ground_state": ["The learned potential PET-MAD, first guess at the structure, which DFT may not use (12 atoms): 12 s on 4 vCPUs (AMD EPYC).", "r²SCAN single point, 4 runs (12 atoms): from 7 s (200 k-points, light settings) to 22 s (200 k-points, spin-polarised, light settings) on 4 vCPUs (AMD EPYC), summing to 63 s.", "r²SCAN single point (12 atoms, 480 k-points): 6 s on 16 vCPUs (AMD EPYC).", "r²SCAN relaxation, 2 runs (12 atoms): 6 s (192 k-points, 5 steps) and 20 s (480 k-points, 4 steps) on 16 vCPUs (AMD EPYC).", "r²SCAN single point with band energies (12 atoms, 243 k-points, bands at 220 k-points): 13 s on 16 vCPUs (AMD EPYC).", "Together these used 17 vCPU-minutes."]}}